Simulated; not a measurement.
{"formula": "Ba3CaAm2O9", "space_group": "P-3m1", "property": "relaxed structure and formation energy", "method": {"name": "r²SCAN", "program": "dft", "known_error": "On compounds of Pa to Cm in our tests, with or without rVV10, it missed over 50 measured formation enthalpies by 0.07 to 0.08 eV per atom and 147 volumes by 2.2% on average."}, "notes": ["DFT took every step of the relaxation. No distortion of lower symmetry was looked for, except any that an order of spins or orbitals brings, so the crystal may be unstable against one.", "The values with spin–orbit coupling rest on a further run, with no atom moved and the spins started along c. All the others leave it out. With Pa to Cm we haven't tested the coupling's effect on the formation energy against measurement, and it can differ much between functionals and between programs.", "The hull is built from a list of measured and predicted phases of these elements, in the same method. Most of those were relaxed by a learned potential and then loosely by DFT, which in a few left the potential's cell as it was.", "In our tests the cohesive energies of Th to Cm missed by up to 1 eV per atom.", "The density takes Am's mass number as 243.", "A label such as Ba1 counts that element's sites, in the structure's order.", "Our list of phases has no other structure of this formula, so none was compared.", "Nearly all the compounds of Am from which the hull is built are copies of like elements' compounds, so a missing competing phase is likelier than usual.", "A partly filled 5f shell has several states in r²SCAN, and a calculation can end in one that is up to 0.1 eV per atom above the lowest, with another gap and another ranking of the magnetic orders. In our tests against measurement, r²SCAN bound trivalent americium too weakly, by about 0.8 eV for each Am atom, and tetravalent by 0.4. So it can make americium divalent where it really isn't.", "The moments on americium are the spins alone, without the orbital moment, which opposes the spin and is usually as large or larger. The real moments on americium, and their order, may be quite different, or they may vanish.", "Americium has no stable isotope, so this crystal is radioactive.", "With spin–orbit coupling a gap in r²SCAN is usually too narrow, so it needn't be nearer the real one than the gap without.", "r²SCAN can choose the wrong magnetic order, or give one to a crystal that really has none."], "values": {"formation_energy_eV_per_atom": -2.965, "energy_above_hull_meV_per_atom": 0, "cohesive_energy_eV_per_atom": 5.52, "band_gap_eV": 1.53, "gap_is_direct": true, "least_direct_gap_eV": 1.53, "density_g_per_cm3": 7.37, "volume_Å3_per_atom": 16.26, "magnetic_order": "antiferromagnetic", "kind_of_order_is_decided_in_this_method": true, "net_moment_μB_per_formula_unit": 0.0, "formation_energy_with_spin_orbit_eV_per_atom": -3.048, "band_gap_with_spin_orbit_eV": 1.25, "dimensions_of_bonding": 3, "is_polar": false, "nearest_neighbours_Å": {"Am–O": 2.07, "Ca–O": 2.27, "Ba–O": 2.98}, "neighbours": {"Ba1": "12 O at 3.06 Å [BaO₁₂ cuboctahedron]", "Ba2": "12 O (3 at 2.98, 6 at 3.07 and 3 at 3.16 Å) [BaO₁₂ cuboctahedron]", "Ca": "6 O at 2.27 Å [CaO₆ octahedron]", "Am": "6 O (3 at 2.07 and 3 at 2.16 Å) [AmO₆ octahedron]", "O1": "2 Am at 2.16 Å (180° apart) and 4 Ba (2 at 3.06 and 2 at 3.16 Å)", "O2": "1 Am at 2.07 Å, 1 Ca at 2.27 Å and 4 Ba (1 at 2.98, 1 at 3.06 and 2 at 3.07 Å)"}, "shortest_distances_of_other_pairs_Å": {"Ba–Am": 3.66, "Ba–Ca": 3.71}, "lowest_mixture_of_other_formulas": [{"formula": "Ba4CaAm3O12", "space_group": "Im-3m", "share_of_atoms": 0.667, "formation_energy_eV_per_atom": -2.994, "structure_is_by_analogy": true}, {"formula": "Ba2CaAmO6", "space_group": "P2_1/c", "share_of_atoms": 0.333, "formation_energy_eV_per_atom": -2.887, "structure_is_by_analogy": true}], "energy_above_that_mixture_meV_per_atom": -7}, "structure": {"cell": {"a": 6.12, "c": 7.518}, "sites": [["Ba", "1a", 0, 0, 0], ["Ba", "2d", "1/3", "2/3", 0.3481], ["Ca", "1b", 0, 0, 0.5], ["Am", "2d", "1/3", "2/3", 0.8343], ["O", "3e", 0.5, 0, 0], ["O", "6i", 0.1745, 0.8255, 0.6751]], "relaxed_in": "r²SCAN", "before_relaxation": {"source": "a guess, made by putting other elements into another crystal's structure, with its cell estimated from like compounds, by learned potentials and a fit to DFT's volumes", "space_group": "P-3m1", "cell": {"a": 6.164, "c": 7.567}, "sites": [["Ba", "1a", 0, 0, 0], ["Ba", "2d", "1/3", "2/3", 0.3523], ["Ca", "1b", 0, 0, 0.5], ["Am", "2d", "1/3", "2/3", 0.8317], ["O", "3e", 0.5, 0, 0], ["O", "6i", 0.1739, 0.8261, 0.6746]]}}, "notes_on_the_results": {"notes": ["Through its 12 O, Ba1 shares faces with 6 Ba, 2 Ca and 6 Am, and corners with 12 Ba. Through its 12 O, Ba2 shares faces with 6 Ba, 3 Ca and 5 Am, and corners with 12 Ba. Through its 6 O, Ca shares faces with 8 Ba, and corners with 6 Am. Through its 6 O, Am shares faces with 8 Ba, and corners with 3 Ca and 3 Am (Am–O–Am 180°).", "The formation energy is relative to bcc Ba, fcc Ca, distorted double hcp Am (antiferromagnetic in r²SCAN, unlike the real metal) and O₂ molecules.", "The relaxed crystal is itself among the listed phases, one built by analogy with a form of Ba₃CaU₂O₉.", "The band gap is direct, at Γ. r²SCAN puts the filled 5f levels of americium too high and the empty ones too low, so the real gap may be much wider than r²SCAN's, as it was by 1.5 to 2 eV in our tests of three dioxides."]}, "run_times": {"relaxation_and_ground_state": ["r²SCAN single point, 7 runs (spin-polarised): from 37 s (15 atoms, 36 k-points) to 2.2 min (15 atoms, 144 k-points) on 4 vCPUs (Intel Xeon), summing to 7.8 min.", "r²SCAN single point, 10 runs (spin-polarised): from 17 s (15 atoms, 36 k-points) to 80 s (30 atoms, 32 k-points, light settings) on 16 vCPUs (Intel Xeon), summing to 7.4 min.", "r²SCAN relaxation (15 atoms, 100 k-points, spin-polarised, 8 steps): 75 s on 16 vCPUs (Intel Xeon).", "r²SCAN single point with band energies, 2 runs (15 atoms, 144 k-points, spin-polarised): 29 s (bands at 7 k-points) and 44 s (bands at 38 k-points) on 16 vCPUs (Intel Xeon).", "r²SCAN single point with band energies (15 atoms, 36 k-points, bands at 6 k-points, spin-polarised): 58 s on 4 vCPUs (Intel Xeon).", "r²SCAN+SOC single point with band energies, 2 runs (15 atoms, 36 k-points): 65 s (bands at 6 k-points) and 5.5 min (with a search for the band edges over many further k-points) on 16 vCPUs (Intel Xeon).", "Together these used 5.0 vCPU-hours."]}}